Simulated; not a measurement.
{"formula": "Na2ZnSnO4", "space_group": "P2/m", "property": "Mössbauer parameters", "of": {"nucleus": "119Sn"}, "method": {"name": "r²SCAN", "program": "dft", "known_error": "In our tests its isomer shifts missed 27 measured ones by 0.12 mm/s on average, and its splittings were typically a quarter off, and too large for tin(II)."}, "notes": ["The parameters are for atoms at rest. Velocities are for the γ ray of 23.87 keV. The splitting has the sign of eQVzz, for the excited level's tabulated quadrupole moment Q of −132 mb (Stone, IAEA, INDC(NDS)-0833, 2021).", "The isomer shift is against CaSnO₃ or SnO₂, from the density at the nucleus by a straight line that is fitted to the measured shifts of 27 sites. How well it ranks similar crystals hasn't been tested.", "Spin–orbit coupling is left out, which can move the gradients at and beside Sn. In our tests it moved some heavy elements' by next to nothing, and Bi's in Bi₂Se₃ by over half.", "The remaining notes are on the crystal's structure and ground state.", "The gap of an oxide of Zn, Cd, In or tetravalent Sn in r²SCAN is often half the real one."], "structure": {"cell": {"a": 5.413, "b": 3.136, "c": 5.677, "beta": 108.72}, "sites": [["Na", "1a", 0, 0, 0], ["Na", "1e", 0.5, 0.5, 0], ["Zn", "1f", 0, 0.5, 0.5], ["Sn", "1g", 0.5, 0, 0.5], ["O", "2m", 0.2464, 0, 0.7017], ["O", "2n", 0.2732, 0.5, 0.286]], "relaxed_in": "r²SCAN", "starting_structure": "a calculated one, made by putting other elements into a structure from the Materials Project or the Crystallography Open Database and relaxing it with the learned potential PET-OMat"}, "values": {"sites": {"Sn": {"isomer_shift_mm_per_s": 0.31, "quadrupole_splitting_mm_per_s": 0.93, "Vzz_1e21_V_per_m2": -10.6, "asymmetry": 0.61, "Vzz_axis": "towards a neighbouring O"}}}, "ground_state": {"method": "r²SCAN", "program": "dft", "energy_above_hull_meV_per_atom": 32, "magnetic_order": "none"}, "notes_on_the_results": {"notes": ["By Löwdin's projections, Sn's valence shell holds 0.87 s and 1.58 p electrons, of which the p orbital along the axis of Vzz holds 0.54 electrons, and the two across it 0.52 each on average. These counts move charge from anions to cations, so they compare only between sites with like neighbours, and to about 0.03 electron. In our tests an imbalance of under 0.2 electron followed the gradient poorly. In a few test crystals an s electron was worth about +3.6 mm/s of shift, and a p electron −0.4."]}, "run_times": {"this_property": ["r²SCAN single point with electric field gradients (8 atoms, 384 k-points): 6 s on 4 vCPUs (AMD EPYC).", "r²SCAN single point (8 atoms, 384 k-points): 18 s on 4 vCPUs (Intel Xeon).", "Together these used 96 vCPU-seconds."]}}